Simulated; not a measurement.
{"formula": "Y2GeSe", "space_group": "R-3m", "property": "electric field gradients and quadrupole couplings", "method": {"name": "r²SCAN+rVV10", "program": "dft", "known_error": "In our tests on 74 crystals, 83 quadrupole couplings of various elements lay typically 10% from the measured ones, and within 25% four times in five, though small ones can be far off."}, "caution": "Some of these results are doubtful; see the notes after them.", "structure": {"cell": {"a": 4.113, "c": 20.314}, "sites": [["Y", "6c", 0, 0, 0.2547], ["Ge", "3a", 0, 0, 0], ["Se", "3b", 0, 0, 0.5]], "relaxed_in": "r²SCAN+rVV10", "starting_structure": "a calculated one from the Alexandria database"}, "values": {"sites": null}, "ground_state": {"method": "r²SCAN+rVV10", "program": "dft", "energy_above_hull_meV_per_atom": 19, "magnetic_order": "none"}, "notes_on_the_results": {"notes": ["The gradients are for atoms at rest. Vzz is the tensor's principal value of largest size, in 10²¹ V/m², and η its asymmetry. C_Q is the size of eQVzz/h, for ⁷³Ge, which has spin 9/2 and Q = −196 mb (Stone, IAEA, INDC(NDS)-0833, 2021). None is given as a value, since a gradient at Ge didn't settle.", "The gradient at Ge didn't settle, since its Vzz of about 0.00 changes by 0.05 on a coarser mesh of k-points.", "Vzz at other sites: Y +0.69, Se −2.67.", "At another element's site that isn't called unsure, a coarser mesh of k-points may change the gradient by up to a quarter, or by 0.04 × 10²¹ V/m² where it is small.", "The remaining notes are on the crystal's structure and ground state.", "The crystal lies 19 meV per atom above another structure of this formula, one built by analogy with a form of Y₂GeS, in space group I4_1/amd."]}, "run_times": {"this_property": ["r²SCAN+rVV10 single point with electric field gradients, 2 runs (4 atoms): 14 s (4,000 k-points) and 19 s (10,976 k-points) on 16 vCPUs (AMD EPYC)."]}}